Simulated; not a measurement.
{"formula": "Tl4I3F", "space_group": "Immm", "property": "orbital make-up of the electronic states", "method": {"name": "r²SCAN+rVV10, with Löwdin's projections of the states", "program": "our DFT code", "known_error": "In our tests on 61 crystals, our DFT code and VASP agreed within 0.05 eV on a centre and 1 point on a share nine times in ten, but another choice of orbitals often changes a share by 10 to 60% of itself, and typically moves a centre by 0.1 eV, or by 0.3 for an early metal's d and 0.7 for a metal's p."}, "notes": ["Our DFT code projects the states on free atoms' orbitals, made orthogonal by Löwdin's method, and our own script averages over energy, so counts and shares are approximate.", "A shell's centre is the mean energy of the middle 80% of its filled states, over all its element's atoms, and its marks are the means around their 10% and 90% points. Its count includes its share of the bonds, so a formally empty shell has one too.", "What a shell has below the lowest energy that is counted, as in the 2s bands of N, O and F, is left out, so its count can be short.", "Energies are from the valence-band top, and states are counted down to −12 eV, or −17 for Tl 6s. A shell may have gaps between its marks, so its centre is a mean and needn't be a level. Weight in a distant band can pull a mark far out, and the centre too.", "The shares of the highest filled and the lowest empty state are means over any states that are degenerate with them. Those within 0.3 eV can differ, since a flatter band nearby can outweigh that state.", "The rest of the states lies in shells that aren't named, such as most elements' outer s, or in no orbital, as between the atoms.", "These states are calculated without spin–orbit coupling, which would split I 5p and Tl 6p.", "The remaining notes are on the crystal's structure and ground state.", "Without spin–orbit coupling, the gap in r²SCAN+rVV10 of a halide of Tl or Pb is typically about 10% too narrow.", "With spin–orbit coupling a gap in r²SCAN+rVV10 is usually too narrow, so it needn't be nearer the real one than the gap without."], "structure": {"cell": {"a": 4.734, "b": 7.878, "c": 16.204}, "sites": [["Tl", "8l", 0, 0.2394, 0.3897], ["I", "2a", 0, 0, 0], ["I", "4j", 0.5, 0, 0.2911], ["F", "2c", 0.5, 0.5, 0]], "relaxed_in": "r²SCAN+rVV10", "starting_structure": "a calculated one from the Alexandria database"}, "values": {"filled_shells": {"Tl 6s": {"electrons_per_atom": 1.9, "centre_eV": -4.17, "lower_mark_eV": -5.7, "upper_mark_eV": -0.8}, "Tl 6p": {"electrons_per_atom": 0.7, "centre_eV": -2.61, "lower_mark_eV": -5.1, "upper_mark_eV": -1.2}, "I 5p": {"electrons_per_atom": 5.2, "centre_eV": -1.75, "lower_mark_eV": -3.6, "upper_mark_eV": -0.7}, "F 2p": {"electrons_per_atom": 5.6, "centre_eV": -3.46, "lower_mark_eV": -5.5, "upper_mark_eV": -2.4}}, "shares_within_0.3_eV_of_the_valence_band_top_percent": {"I 5p": 63, "Tl 6s": 29, "F 2p": 4, "Tl 6p": 2, "the rest": 1}, "shares_within_0.3_eV_of_the_conduction_band_bottom_percent": {"Tl 6p": 78, "I 5p": 3, "Tl 6s": 1, "the rest": 17}, "shares_of_the_highest_filled_state_percent": {"I 5p": 60, "Tl 6s": 32, "F 2p": 7, "Tl 6p": 1}, "shares_of_the_lowest_empty_state_percent": {"Tl 6p": 82, "I 5p": 1, "the rest": 18}}, "ground_state": {"method": "r²SCAN+rVV10", "program": "our DFT code", "energy_above_hull_meV_per_atom": 61, "magnetic_order": "none"}, "run_times": {"this_property": ["Our DFT code, r²SCAN+rVV10 single point with density of states (8 atoms, 6×6×6 k-mesh, 12×12×12 k-mesh for the density of states): 37 s on 16 vCPUs (Intel Xeon)."]}}